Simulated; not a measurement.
{"molecule": "Ir(C5Me5)(C2H4)2", "what": "The cross section and rate for the ionisation of bis(ethylene)(pentamethylcyclopentadienyl)iridium by electrons, with its polarisability, in the gas", "formula": "C14H23Ir", "ligands": {"C5Me5": "pentamethylcyclopentadienyl", "C2H4": "ethylene"}, "about": "Each species is calculated as one molecule in vacuum, in its lowest form found. Molecules are chosen to fill series, and some have never been made.", "series": ["The ions of Ir(C2H4)2X, in the gas", "The ions of Ir(C5Me5)(C2H4)ₙ, in the gas"], "method": {"structure": "The lowest form found of the neutral, a singlet, from starts that the learned potential OrbMol-v2 proposed. It was relaxed in ωB97X-D3(BJ), in PySCF.", "cross_section": "The binary-encounter-Bethe (BEB) model of Kim and Rudd (Phys. Rev. A 50, 3954), a formula with no fitted constant, on the binding and kinetic energies of Hartree–Fock orbitals from PySCF 2.15.1. Those are in def2-TZVP. The level with the largest share (100%) of the orbital that ωB97X-D3(BJ)'s ion lacks is moved to ωB97M-V's vertical ionisation energy, as is any that lies above that, and the others keep Hartree–Fock's energies, which are often too deep. The rates depend strongly on those levels, so they're rougher than the peak. It's the total over all the ions that a collision gives, but leaves out excitation followed by autoionisation. Orbitals of like energies are listed together. Atoms beyond Ne have that basis uncontracted, and SBKJC core potentials, after Huo and Kim (Chem. Phys. Lett. 319, 576). Ionisation from those cores is left out.", "on_G₀W₀'s_levels": "The same sum, on ωB97X-D3(BJ)'s orbitals in that basis, with their binding energies from PySCF's G₀W₀ (density-fitted, by analytic continuation), and with no level moved. Each estimates a band of the photoelectron spectrum, without spin–orbit coupling, though beyond about 20 eV a real band often breaks up into satellites. Levels that DFT puts deeper than 40 eV only keep DFT's energies, and are marked so. A level's make-up is Löwdin's, in the free atoms' orbitals.", "dipole_and_polarisability": "ωB97M-V without its VV10 term, in PySCF, with all electrons in x2c-TZVPPall and diffuse functions. The polarisability is the electronic part alone, from the dipole in small static fields."}, "checks_against_measurements": ["On 1 measured peak cross section of a transition metal's compound, BEB on Hartree–Fock's levels is off by 0.30 Å² (2.0%), but that is too few to judge. BEB on G₀W₀'s levels is off by 9.7%.", "The rates, and the cross sections away from the peak, aren't checked.", "On 23 measured first photoelectron bands of transition metals' compounds (mostly closed shells), G₀W₀ is off by a mean of 0.25 eV (2.6%) and at most 0.7 eV, which passes the limit of 5% that was set beforehand. Their deeper levels aren't checked.", "On 16 measured polarisabilities (of hydrides, halides, three metallocenes and OsO4), ωB97M-V is off by a mean of 0.31 Å³ (3.6%), which passes the limit of 6% that was set beforehand, as do its trends. It had no case like this one, so this counts as unchecked."], "vertical_ionisation_energy_eV": {"ωB97M-V": 6.98, "PBE0-D3(BJ)": 6.83, "r²SCAN-D4": 6.75, "B2GP-PLYP-D3(BJ)": 6.92}, "Hartree–Fock_orbitals_[binding_eV,kinetic_eV,electrons]": [[7.2, 33.3, 2, "moved to the ionisation energy"], [8.8, 32.4, 2], [9.5, 56.0, 2], [9.7, 50.3, 2], [10.1, 48.8, 2], [10.6, 42.2, 2], [11.0, 38.8, 2], [11.4, 36.8, 2], [12.6, 30.5, 2], [13.2, 37.8, 4], [13.5, 28.6, 4], [14.4, 29.0, 2], [14.4, 37.5, 4], [15.1, 27.8, 10], [15.6, 30.4, 4], [15.9, 25.3, 2], [16.2, 30.2, 4], [16.4, 25.3, 2], [16.8, 26.3, 2], [17.4, 26.0, 2], [17.6, 29.0, 2], [19.3, 34.6, 4], [20.9, 34.3, 2], [21.5, 32.6, 2], [23.3, 39.9, 4], [26.4, 35.7, 6], [27.3, 37.9, 4], [28.7, 37.6, 4], [32.6, 37.5, 2], [65.9, 60.0, 6], [113.3, 45.7, 2], [305.6, 435.9, 28]], "BEB_cross_section_Å²": {"8 eV": 0.309, "10 eV": 1.22, "12 eV": 2.99, "15 eV": 6.48, "20 eV": 14.9, "30 eV": 27.6, "50 eV": 38.1, "70 eV": 40.3, "100 eV": 39.2, "200 eV": 31.1, "500 eV": 18.2, "1000 eV": 11.0}, "its_peak": {"eV": 74, "Å²": 40.3}, "BEB_rate_coefficient_for_Maxwellian_electrons_m³_per_s": {"kT = 2 eV": {"value": 1.8e-15, "with_the_methods'_highest_and_lowest_ionisation_energies": [1.8e-15, 1.9e-15]}, "kT = 3 eV": {"value": 1.1e-14, "with_the_methods'_highest_and_lowest_ionisation_energies": [1.1e-14, 1.1e-14]}, "kT = 5 eV": {"value": 5.9e-14, "with_the_methods'_highest_and_lowest_ionisation_energies": [5.9e-14, 6e-14]}, "kT = 10 eV": {"value": 2.8e-13, "with_the_methods'_highest_and_lowest_ionisation_energies": [2.8e-13, 2.9e-13]}}, "on_G₀W₀'s_levels": {"G₀W₀_levels_[binding_eV,kinetic_eV,electrons,make-up]": [[7.0, 35.1, 2, "79% C 2p"], [7.5, 54.9, 2, "80% Ir 5d"], [7.7, 52.6, 2, "70% Ir 5d"], [8.4, 34.9, 2, "83% C 2p"], [8.7, 48.6, 2, "64% Ir 5d, 26% C 2p"], [9.7, 43.6, 2, "48% C 2p, 40% Ir 5d"], [10.2, 34.2, 2, "78% C 2p"], [10.2, 40.1, 2, "70% C 2p, 21% Ir 5d"], [11.6, 31.5, 2, "50% C 2p, 43% H 1s"], [11.9, 38.5, 4, "78% C 2p"], [12.3, 29.2, 4, "60% C 2p, 34% H 1s"], [13.0, 38.3, 4, "82% C 2p"], [13.4, 29.8, 2, "60% C 2p, 38% H 1s"], [14.0, 29.0, 14, "63% C 2p, 31% H 1s"], [14.6, 26.1, 2, "65% C 2p, 28% H 1s"], [14.8, 31.4, 4, "65% C 2p, 24% H 1s"], [15.0, 26.8, 4, "68% C 2p, 22% H 1s"], [15.7, 23.9, 2, "69% C 2p, 20% H 1s"], [15.7, 31.2, 2, "69% C 2p"], [17.1, 34.6, 4, "68% C 2p"], [18.4, 35.3, 2, "36% C 2s, 34% H 1s"], [18.8, 33.5, 2, "36% C 2s, 35% H 1s"], [20.3, 41.0, 4, "40% C 2s, 33% C 2p"], [23.0, 36.6, 6, "48% C 2s, 27% H 1s"], [23.2, 38.8, 4, "62% C 2s, 21% H 1s"], [24.4, 38.3, 4, "60% C 2s, 23% C 2p"], [27.2, 38.1, 2, "67% C 2s, 23% C 2p"], [59.0, 60.5, 6, "98% Ir 5p", "DFT's"], [102.1, 46.8, 2, "95% Ir 5s", "DFT's"], [279.6, 435.5, 28, "99% C 1s", "DFT's"]], "BEB_cross_section_Å²": {"8 eV": 0.427, "10 eV": 2.26, "12 eV": 4.8, "15 eV": 10.0, "20 eV": 20.6, "30 eV": 35.1, "50 eV": 46.1, "70 eV": 47.9, "100 eV": 46.0, "200 eV": 35.9, "500 eV": 20.8, "1000 eV": 12.5}, "its_peak": {"eV": 70, "Å²": 47.9}, "BEB_rate_coefficient_for_Maxwellian_electrons_m³_per_s": {"kT = 2 eV": 2.8e-15, "kT = 3 eV": 1.6e-14, "kT = 5 eV": 8.3e-14, "kT = 10 eV": 3.7e-13}, "agreement": "Its first level, at 7.00 eV, is within 1% of ωB97M-V's vertical ionisation energy without its spin–orbit shift. Its peak is 19% above that on Hartree–Fock's levels, and its rate at kT = 3 eV is 52% above theirs."}, "in_ωB97M-V": {"dipole_moment_D": 2.78, "mean_polarisability_Å³": 29.1}, "atoms_in_ωB97X-D3(BJ)_Å": "Ir 0.000 0.000 0.000; C -0.185 -3.150 -0.958; C -0.869 -1.822 -0.814; C -1.694 -1.416 0.305; C -1.975 -2.231 1.534; C -2.245 -0.135 -0.016; C -3.192 0.660 0.833; C -1.799 0.236 -1.338; C -2.208 1.477 -2.075; C -0.966 -0.810 -1.844; C -0.362 -0.891 -3.215; H 0.713 -3.072 -1.588; H -0.857 -3.890 -1.423; H 0.126 -3.549 0.018; H -2.223 -1.586 2.389; H -1.100 -2.833 1.818; H -2.821 -2.920 1.368; H -3.049 0.441 1.901; H -3.046 1.741 0.692; H -4.239 0.429 0.575; H -3.155 1.315 -2.617; H -1.445 1.776 -2.806; H -2.360 2.320 -1.386; H -1.028 -1.431 -3.910; H -0.178 0.110 -3.628; H 0.602 -1.421 -3.193; C 2.022 -0.483 -0.264; C 1.584 -0.884 1.048; H 2.711 0.362 -0.360; H 2.177 -1.250 -1.033; H 1.415 -1.948 1.252; H 1.951 -0.335 1.922; C 0.149 1.631 1.324; C 0.576 2.026 0.011; H -0.828 1.964 1.695; H 0.896 1.529 2.118; H 1.638 2.220 -0.168; H -0.084 2.655 -0.600", "run_times": ["ωB97X-D3(BJ) relaxations of a neutral species, with its vibrations, and its single points in four functionals and with spin–orbit coupling, and its ions at that structure, its Hartree–Fock orbitals and its dipole in small fields, in PySCF (38 atoms): 1,975 s on 32 vCPUs (AMD EPYC).", "ωB97X-D3(BJ) single points of a neutral and its cation, with the neutral's Hartree–Fock orbitals and G0W0 levels, in PySCF (38 atoms): 845 s on 32 vCPUs (AMD EPYC)."]}